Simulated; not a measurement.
{"formula": "Ti3V13", "space_group": "Amm2", "property": "electric field gradients and quadrupole couplings", "method": {"name": "r²SCAN", "program": "dft", "known_error": "In our tests on 74 crystals, none a known magnet or with a U, 83 quadrupole couplings lay typically 10% from the measured ones, but small ones can be far off, and in four salts with nearly degenerate d orbitals Fe's Mössbauer splittings were mostly 1.6 to 3 times too large."}, "notes": ["The gradients are for atoms at rest. Vzz is the tensor's principal value of largest size. A coupling is the size of eQVzz/h, for the isotope's tabulated quadrupole moment Q (Stone, IAEA, INDC(NDS)-0833, 2021). A site's number counts its element's sites in the structure's order.", "The remaining notes are on the crystal's structure and ground state.", "r²SCAN can give a metal moments that are too large, or that the real one lacks, and can choose the wrong order."], "caution": "Some of these results are doubtful; see the notes after them.", "structure": {"cell": {"a": 6.151, "b": 8.651, "c": 8.743}, "sites": [["Ti", "2a", 0, 0, 0], ["Ti", "4c", 0.2533, 0, 0.2626], ["V", "2a", 0, 0, 0.5176], ["V", "2b", 0.5, 0, 0.0032], ["V", "2b", 0.5, 0, 0.5155], ["V", "4c", 0.2555, 0, 0.7548], ["V", "4d", 0, 0.2437, 0.7582], ["V", "4e", 0.5, 0.241, 0.7597], ["V", "8f", 0.2533, 0.2469, 0.5091]], "relaxed_in": "r²SCAN", "starting_structure": "a calculated one from the Alexandria database"}, "values": {"sites": {"Ti1": {"Vzz_1e21_V_per_m2": -0.56, "asymmetry": 0.46, "isotope": "49Ti", "quadrupole_coupling_size_MHz": 3.36, "highest_NQR_line_MHz": 0.705}, "Ti2": {"Vzz_1e21_V_per_m2": 0.69, "asymmetry": 0.61, "isotope": "49Ti", "quadrupole_coupling_size_MHz": 4.13, "highest_NQR_line_MHz": 0.851}, "V1": {"Vzz_1e21_V_per_m2": 0.7, "asymmetry": 0.87, "Vzz_axis": "along b", "isotope": "51V", "quadrupole_coupling_size_MHz": 0.883, "highest_NQR_line_MHz": 0.174}, "V2": {"Vzz_1e21_V_per_m2": 1.56, "asymmetry": 0.62, "Vzz_axis": "along its bonds to Ti and V", "isotope": "51V", "quadrupole_coupling_size_MHz": 1.96, "highest_NQR_line_MHz": 0.403}, "V3": {"Vzz_1e21_V_per_m2": -1.3, "asymmetry": 0.94, "Vzz_axis": "along b", "isotope": "51V", "quadrupole_coupling_size_MHz": 1.64, "highest_NQR_line_MHz": 0.318}, "V4": {"Vzz_1e21_V_per_m2": -0.49, "asymmetry": 0.07, "isotope": "51V", "quadrupole_coupling_size_MHz": 0.61, "highest_NQR_line_MHz": 0.131}, "V5": {"Vzz_1e21_V_per_m2": 1.8, "asymmetry": 0.79, "Vzz_axis": "at 18° to its shortest bond (to V)", "isotope": "51V", "quadrupole_coupling_size_MHz": 2.26, "highest_NQR_line_MHz": 0.452}, "V6": {"Vzz_1e21_V_per_m2": 0.66, "asymmetry": 0.92, "Vzz_axis": "at 36° to its shortest bond (to V)", "isotope": "51V", "quadrupole_coupling_size_MHz": 0.829, "highest_NQR_line_MHz": 0.161}, "V7": {"Vzz_1e21_V_per_m2": -0.58, "asymmetry": 0.85, "isotope": "51V", "quadrupole_coupling_size_MHz": 0.727, "highest_NQR_line_MHz": 0.144}}}, "ground_state": {"method": "r²SCAN", "program": "dft", "energy_above_hull_meV_per_atom": 31, "magnetic_order": "ferrimagnetic"}, "notes_on_the_results": {"notes": ["At V1, a coarser mesh of k-points changes the gradient by 5%.", "At V4, a coarser mesh of k-points changes the gradient by 5%.", "By Löwdin's projections, V2's d orbitals hold 3.96 electrons, and dxy + dx²−y² − (dxz + dyz)/2 − dz² is +0.07, with z along the axis of Vzz; V3's d orbitals hold 4.00 electrons, and dxy + dx²−y² − (dxz + dyz)/2 − dz² is −0.07, with z along the axis of Vzz; V5's d orbitals hold 3.96 electrons, and dxy + dx²−y² − (dxz + dyz)/2 − dz² is +0.07, with z along the axis of Vzz. These counts move charge from anions to cations, so they compare only between sites with like neighbours, and to about 0.03 electron. A positive imbalance makes Vzz more positive, but uneven p orbitals, which aren't counted, often outweigh it.", "At Ti1 and Ti2, a coarser mesh of k-points may change the gradient by up to a quarter, or by 0.04 × 10²¹ V/m² where it is small.", "The gradients are those of the magnetic state, whose order, uneven filling of the orbitals or slight distortion can give a site a gradient or an asymmetry that the structure's symmetry forbids. Where it makes a site's atoms differ, the largest is given. Vzz runs from −0.49 to −0.41 at V4 and from +0.41 to +0.69 at Ti2. An NQR line leaves out the hyperfine field of that order, which would split it.", "Where the asymmetry is near 1, Vzz's sign and axis say little.", "The remaining notes are on the crystal's structure and ground state.", "In its magnetic order, a distortion strains the crystal by up to 0.4% and shifts atoms by up to 0.03 Å, which is averaged out in the structure that is given."]}, "run_times": {"this_property": ["r²SCAN single point with electric field gradients, 2 runs (16 atoms, spin-polarised): 2.9 min (384 k-points) and 5.9 min (864 k-points) on 16 vCPUs (AMD EPYC).", "r²SCAN single point (16 atoms, 384 k-points, spin-polarised): 3.2 min on 16 vCPUs (AMD EPYC).", "Together these used 3.2 vCPU-hours."]}}